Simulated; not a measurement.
{"formula": "TmMn12", "space_group": "I-4m2", "property": "dilute substitutional solute", "of": {"solute": "Si"}, "method": {"name": "r²SCAN supercell, relaxed in a fixed cell and corrected for its strain", "program": "our DFT code", "known_error": "In pure non-magnetic metals, plain r²SCAN missed 22 measured heats of solution by 0.13 eV on average and up to 0.5, 32 changes of volume by 0.6 Å³ and up to 3.8, with transition metals' the worst, and 18 bindings with a vacancy by 0.07 eV and up to 0.2, and all three heats at saturation were 0.3 to 0.7 eV too high; no compound was checked; no magnet was checked in this functional."}, "notes": ["One atom of Si took the place of one of Mn or Tm in an antiferromagnetic supercell of 52 atoms that repeats every 10.0 Å, and the atoms were relaxed in the fixed cell. Each of four unlike sites was calculated.", "An element's sites are numbered in the order in which the structure lists them.", "The remaining notes are on the crystal's structure and ground state.", "Tm is calculated as trivalent, with its 4f electrons held in the core, so their moment and levels are left out. Its PAW file is pslibrary's, regenerated with an added f projector that was set by agreement with VASP.", "A non-collinear magnetic order, of which none was calculated, may be lower.", "r²SCAN can give a metal moments that are too large, or that the real one lacks, and can choose the wrong order.", "r²SCAN's large moments on Mn made several metals' volumes over 5% too large in our tests."], "caution": "The crystal's structure or ground state is in some doubt; see the notes after the results.", "values": {"replaces": "Mn", "site": ["Mn", "8h", 0.2465, 0.7465, 0.25], "heat_of_solution_from_its_element_eV": -0.84, "chemical_potential_of_the_replaced_atom_for_that_heat_from_its_element_eV": 0.0, "heat_of_solution_at_saturation_eV": 0.79, "change_of_volume_Å3_per_solute_atom": -6.9}, "structure": {"cell": {"a": 9.02, "c": 5.023}, "sites": [["Tm", "2a", 0, 0, 0], ["Mn", "8h", 0.2465, 0.7465, 0.25], ["Mn", "8i", 0.222, 0, 0.5274], ["Mn", "8i", 0.3513, 0, 0.0354]], "relaxed_in": "r²SCAN", "starting_structure": "a calculated one from the Materials Project"}, "ground_state": {"method": "r²SCAN", "program": "our DFT code", "energy_above_hull_meV_per_atom": 3, "magnetic_order_without_4f_moments": "antiferromagnetic", "kind_of_order_is_decided_in_this_method": false}, "notes_on_the_results": {"notes": ["Its heat of solution on Mn1 is −0.84 eV, counted from Si (space group Fd-3m), so dissolving it gives off heat. That is for the growth of the host that favours the solute most, with a chemical potential, counted from the element at 0 K, of 0.00 eV for Mn, in equilibrium with elemental Mn. The heat would be −0.59 eV on Mn2, −0.46 eV on Mn3 and 2.40 eV on Tm, in the growth that favours each. At saturation the heat on Mn1 is 0.79 eV, with chemical potentials, counted from the elements at 0 K, of −1.63 eV for Si and 0.00 eV for Mn, in equilibrium with elemental Mn, solid TmMn₅ (structure by analogy) and solid TmMnSi from the Materials Project. That heat depends on how stable solid TmMn₅ really is, for which only a predicted structure was used. The higher the heat at saturation, the less dissolves.", "With the Si on Mn1, relaxing moves the nearest atoms: 10 Mn by between 0.06 Å inwards and 0.07 Å outwards. The Si ends 0.11 Å off the site, and as nearest neighbours has 10 Mn at 2.47 to 2.82 Å. By the cell's stress and the host's bulk modulus, each atom of Si would shrink the crystal by 6.9 Å³, or 44% of a mean atom's volume. The Si itself has next to no moment. The cell has a net moment of 3.38 μB.", "On Mn2 the Si would change the volume by −7.3 Å³, and has 10 Mn at 2.50 to 2.92 Å. On Mn3 it would change the volume by −6.1 Å³, and has 11 Mn at 2.55 to 3.06 Å and 1 Tm at 3.07 Å. On Tm it would change the volume by −4.0 Å³, ends 0.91 Å off the site, and has 7 Mn at 2.52 to 2.79 Å.", "No site between the atoms was calculated. Each cell was relaxed again after the Si had been pushed 0.3 Å off its place, so that no symmetry could hold it. That lowered the cell's energy by 0.20 eV for the lone Si on Tm, and the results above are for that form. A lower form may still have been missed. Zero-point motion and the entropy of vibrations are left out. The 4f electrons of Tm are held in the core, so their moments are left out, and their number can't change.", "The remaining notes are on the crystal's structure and ground state.", "The crystal's relaxation began in space group I4/mmm with 13 atoms in the primitive cell, and didn't keep that symmetry.", "The magnetic order is undecided, since the runs disagree on how the lowest states rank.", "Against the structure on which the magnetic orders were first compared, the lowest one's relaxation strains the crystal by up to 1.9% and shifts atoms by up to 0.18 Å."]}, "run_times": {"this_property": ["Choice of a supercell: 2 s on 16 vCPUs (AMD EPYC).", "Our DFT code, r²SCAN single point, 7 runs (spin-polarised): from 2.2 min (26 atoms, 384 k-points) to 11 min (52 atoms, 192 k-points) on 16 vCPUs, summing to 46 min.", "Our DFT code, r²SCAN single point (52 atoms, 192 k-points, spin-polarised): 12 min on 32 vCPUs (Intel Xeon).", "Our DFT code, r²SCAN relaxation in a fixed cell, 13 runs (52 atoms, 3×3×3 k-mesh, spin-polarised): from 1.7 min (5 steps) to 13 min (9 steps) on 16 vCPUs, summing to 74 min.", "Together these used 39 vCPU-hours.", "Its runs, timed or not, include those on the perfect crystal, but not any shared ones behind its elements' energies and its competing phases."]}}